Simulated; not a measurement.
{"formula": "HfCu4Si2", "space_group": "P4_2/mnm", "property": "plasma frequency and Fermi velocity", "method": {"name": "r²SCAN", "program": "The DFT code and BoltzTraP2 26.3.1", "known_error": "In our tests on 28 metals, its plasma frequencies missed the measured ones by 13% in the median and were mostly too high, most of all in the magnets Fe and FeSn, at 1.7 and 2.6 times the measured."}, "notes": ["BoltzTraP2 interpolated the bands from 1841 irreducible k-points. The sums over the Fermi surface are at 300 K, without spin–orbit coupling. The plasma frequency is Drude's, unscreened. All electrons are taken to have one mean free path λ, which isn't calculated. Correlations that make electrons heavier are left out."], "structure": {"cell": {"a": 7.002, "c": 3.787}, "sites": [["Hf", "2a", 0, 0, 0], ["Cu", "8i", 0.1559, 0.5939, 0], ["Si", "4f", 0.2858, 0.2858, 0]], "relaxed_in": "r²SCAN", "starting_structure": "a calculated one from the Alexandria database"}, "values": {"plasma_frequency_eV": 4.29, "rms_fermi_velocity_1e5_m_per_s": 5.49, "resistivity_times_mean_free_path_1e-16_ohm_m2": 16.2, "lowest_plasma_frequency_eV": 4.22, "highest_plasma_frequency_eV": 4.44, "resistivity_times_mean_free_path_along_best_axis_1e-16_ohm_m2": 15.2, "resistivity_times_mean_free_path_along_worst_axis_1e-16_ohm_m2": 16.7}, "ground_state": {"method": "r²SCAN", "program": "dft", "energy_above_hull_meV_per_atom": 0, "magnetic_order": "none"}, "notes_on_the_results": {"notes": ["The plasma frequency is 4.22 eV in the ab plane and 4.44 along c, with a root mean square of 4.29. On their own k-mesh, these sums have 0.31 states per eV and atom at the Fermi level.", "The resistivity times λ is 16.7 × 10⁻¹⁶ Ω m² in the ab plane and 15.2 along c, with a harmonic mean of 16.2."]}, "run_times": {"this_property": ["r²SCAN single point with band energies (14 atoms, 224 k-points, bands at 54 k-points): 27 s on 4 vCPUs (AMD EPYC).", "r²SCAN single point with band energies, 10 runs (14 atoms, 224 k-points): from 12 s (bands at 120 k-points) to 35 s (bands at 320 k-points) on 16 vCPUs (AMD EPYC), summing to 4.2 min.", "BoltzTraP2, band interpolation and Boltzmann transport, 5 runs (14 atoms, 6 bands): from 7 s (54 irreducible k-points) to 33 s (1,841 irreducible k-points) on 4 vCPUs (AMD EPYC), summing to 66 s.", "Together these used 73 vCPU-minutes."]}}